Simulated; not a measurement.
{"formula": "MgSeO4", "space_group": "Pnma", "property": "infrared spectrum", "method": {"name": "r²SCAN, from the harmonic vibrations at Γ and the Born charges", "program": "dft", "known_error": "In our tests of r²SCAN on 200 measured infrared and Raman lines of 41 crystals, half of the frequencies were within 1.6% and nine in ten within 7%, soft ones worst, but no intensity was compared with a measurement."}, "notes": ["By symmetry, the optical modes are 9Ag + 6B1g + 9B2g + 6B3g, seen in Raman spectra alone; 11B1u + 8B2u + 11B3u, seen in infrared spectra alone; and 9Au, seen in neither.", "Only a few kinds of bond are examined in naming a mode's motion, so it may also stretch others.", "The lines are at their harmonic, transverse frequencies. Stability away from Γ wasn't calculated. Intensities are areas, averaged over directions and for a mole of the formula as it's written. A relative one has the largest as 100, and is null where symmetry forbids the line. Brackets give the direction of the field that is absorbed. Only the main shares of the kinetic energy are given.", "The remaining notes are on the crystal's structure and ground state.", "The gap in r²SCAN is typically 20 to 30% too narrow, by our tests."], "values": {"infrared_active_lines": 30, "strongest_line_cm-1": 815, "its_intensity_km_per_mol": 468, "total_intensity_km_per_mol": 2888, "highest_polar_longitudinal_frequency_cm-1": 990, "lines": [{"frequency_cm-1": 67, "symmetry": "B3u (∥ a)", "relative_intensity": 0, "raman_active": false, "kinetic_energy": "O 45%, Se 41%", "motion": "shifts SeO₄ groups"}, {"frequency_cm-1": 100, "symmetry": "B3g", "relative_intensity": null, "raman_active": true, "kinetic_energy": "Se 57%, O 43%", "motion": "shifts SeO₄ groups"}, {"frequency_cm-1": 104, "symmetry": "Au", "relative_intensity": null, "raman_active": false, "kinetic_energy": "Mg 66%, O 18%, Se 15%"}, {"frequency_cm-1": 119, "symmetry": "B2u (∥ b)", "relative_intensity": 11, "raman_active": false, "kinetic_energy": "Mg 94%", "motion": "stretches Mg–O"}, {"frequency_cm-1": 124, "symmetry": "Ag", "relative_intensity": null, "raman_active": true, "kinetic_energy": "Se 53%, O 47%", "motion": "shifts SeO₄ groups"}, {"frequency_cm-1": 129, "symmetry": "B1g", "relative_intensity": null, "raman_active": true, "kinetic_energy": "Se 55%, O 45%", "motion": "shifts SeO₄ groups"}, {"frequency_cm-1": 131, "symmetry": "Au", "relative_intensity": null, "raman_active": false, "kinetic_energy": "Se 41%, O 37%, Mg 22%", "motion": "shifts SeO₄ groups"}, {"frequency_cm-1": 137, "symmetry": "B1u (∥ c)", "relative_intensity": 2, "raman_active": false, "kinetic_energy": "O 66%, Se 30%"}, {"frequency_cm-1": 151, "symmetry": "Au", "relative_intensity": null, "raman_active": false, "kinetic_energy": "O 59%, Mg 35%"}, {"frequency_cm-1": 160, "symmetry": "B2g", "relative_intensity": null, "raman_active": true, "kinetic_energy": "O 55%, Se 45%", "motion": "shifts SeO₄ groups"}, {"frequency_cm-1": 173, "symmetry": "Au", "relative_intensity": null, "raman_active": false, "kinetic_energy": "O 73%, Mg 27%", "motion": "turns SeO₄ groups"}, {"frequency_cm-1": 175, "symmetry": "Ag", "relative_intensity": null, "raman_active": true, "kinetic_energy": "Se 60%, O 40%", "motion": "shifts SeO₄ groups"}, {"frequency_cm-1": 181, "symmetry": "B1u (∥ c)", "relative_intensity": 0, "raman_active": false, "kinetic_energy": "O 66%, Se 31%"}, {"frequency_cm-1": 182, "symmetry": "B2g", "relative_intensity": null, "raman_active": true, "kinetic_energy": "O 83%, Se 17%", "motion": "turns SeO₄ groups"}, {"frequency_cm-1": 185, "symmetry": "B3u (∥ a)", "relative_intensity": 36, "raman_active": false, "kinetic_energy": "Mg 74%, O 26%"}, {"frequency_cm-1": 188, "symmetry": "B2u (∥ b)", "relative_intensity": 5, "raman_active": false, "kinetic_energy": "O 74%, Mg 25%", "motion": "turns SeO₄ groups"}, {"frequency_cm-1": 193, "symmetry": "B2u (∥ b)", "relative_intensity": 0, "raman_active": false, "kinetic_energy": "O 91%", "motion": "turns SeO₄ groups"}, {"frequency_cm-1": 203, "symmetry": "B2g", "relative_intensity": null, "raman_active": true, "kinetic_energy": "Se 61%, O 39%", "motion": "shifts SeO₄ groups"}, {"frequency_cm-1": 232, "symmetry": "B1g", "relative_intensity": null, "raman_active": true, "kinetic_energy": "O 100%", "motion": "turns SeO₄ groups"}, {"frequency_cm-1": 233, "symmetry": "Ag", "relative_intensity": null, "raman_active": true, "kinetic_energy": "O 97%", "motion": "turns SeO₄ groups"}, {"frequency_cm-1": 235, "symmetry": "B3u (∥ a)", "relative_intensity": 2, "raman_active": false, "kinetic_energy": "O 80%, Se 15%", "motion": "turns SeO₄ groups"}, {"frequency_cm-1": 235, "symmetry": "B3g", "relative_intensity": null, "raman_active": true, "kinetic_energy": "O 97%", "motion": "turns SeO₄ groups"}, {"frequency_cm-1": 240, "symmetry": "B1u (∥ c)", "relative_intensity": 50, "raman_active": false, "kinetic_energy": "Mg 88%", "motion": "stretches Mg–O"}, {"frequency_cm-1": 260, "symmetry": "Au", "relative_intensity": null, "raman_active": false, "kinetic_energy": "Mg 61%, O 39%"}, {"frequency_cm-1": 266, "symmetry": "B2u (∥ b)", "relative_intensity": 4, "raman_active": false, "kinetic_energy": "Mg 79%"}, {"frequency_cm-1": 274, "symmetry": "B3g", "relative_intensity": null, "raman_active": true, "kinetic_energy": "O 99%", "motion": "turns SeO₄ groups"}, {"frequency_cm-1": 289, "symmetry": "B1g", "relative_intensity": null, "raman_active": true, "kinetic_energy": "O 91%", "motion": "turns SeO₄ groups"}, {"frequency_cm-1": 296, "symmetry": "B1u (∥ c)", "relative_intensity": 0, "raman_active": false, "kinetic_energy": "Mg 62%, O 36%"}, {"frequency_cm-1": 311, "symmetry": "B3u (∥ a)", "relative_intensity": 28, "raman_active": false, "kinetic_energy": "O 78%, Mg 22%", "motion": "bends SeO₄ groups"}, {"frequency_cm-1": 331, "symmetry": "Ag", "relative_intensity": null, "raman_active": true, "kinetic_energy": "O 91%", "motion": "bends SeO₄ groups"}, {"frequency_cm-1": 347, "symmetry": "B1u (∥ c)", "relative_intensity": 0, "raman_active": false, "kinetic_energy": "O 85%", "motion": "bends SeO₄ groups"}, {"frequency_cm-1": 353, "symmetry": "B3u (∥ a)", "relative_intensity": 9, "raman_active": false, "kinetic_energy": "Mg 69%, O 28%", "motion": "stretches Mg–O"}, {"frequency_cm-1": 363, "symmetry": "B2g", "relative_intensity": null, "raman_active": true, "kinetic_energy": "O 95%", "motion": "bends SeO₄ groups"}, {"frequency_cm-1": 369, "symmetry": "Au", "relative_intensity": null, "raman_active": false, "kinetic_energy": "O 60%, Mg 38%", "motion": "stretches Mg–O"}, {"frequency_cm-1": 382, "symmetry": "B2u (∥ b)", "relative_intensity": 26, "raman_active": false, "kinetic_energy": "O 74%, Mg 23%", "motion": "bends SeO₄ groups"}, {"frequency_cm-1": 382, "symmetry": "B1u (∥ c)", "relative_intensity": 5, "raman_active": false, "kinetic_energy": "O 48%, Se 31%, Mg 21%", "motion": "bends SeO₄ groups"}, {"frequency_cm-1": 395, "symmetry": "B3u (∥ a)", "relative_intensity": 3, "raman_active": false, "kinetic_energy": "O 58%, Se 29%", "motion": "bends SeO₄ groups"}, {"frequency_cm-1": 401, "symmetry": "Ag", "relative_intensity": null, "raman_active": true, "kinetic_energy": "O 80%, Se 20%", "motion": "bends SeO₄ groups"}, {"frequency_cm-1": 402, "symmetry": "B1g", "relative_intensity": null, "raman_active": true, "kinetic_energy": "O 96%", "motion": "bends SeO₄ groups"}, {"frequency_cm-1": 407, "symmetry": "Ag", "relative_intensity": null, "raman_active": true, "kinetic_energy": "O 82%, Se 18%", "motion": "bends SeO₄ groups"}, {"frequency_cm-1": 409, "symmetry": "B2g", "relative_intensity": null, "raman_active": true, "kinetic_energy": "O 90%", "motion": "bends SeO₄ groups"}, {"frequency_cm-1": 420, "symmetry": "B2g", "relative_intensity": null, "raman_active": true, "kinetic_energy": "O 79%, Se 21%", "motion": "bends SeO₄ groups"}, {"frequency_cm-1": 421, "symmetry": "B3g", "relative_intensity": null, "raman_active": true, "kinetic_energy": "O 98%", "motion": "bends SeO₄ groups"}, {"frequency_cm-1": 422, "symmetry": "B1u (∥ c)", "relative_intensity": 25, "raman_active": false, "kinetic_energy": "Mg 43%, O 41%, Se 17%", "motion": "stretches Mg–O"}, {"frequency_cm-1": 430, "symmetry": "B3u (∥ a)", "relative_intensity": 0, "raman_active": false, "kinetic_energy": "O 51%, Mg 28%, Se 21%", "motion": "bends SeO₄ groups"}, {"frequency_cm-1": 434, "symmetry": "B2u (∥ b)", "relative_intensity": 16, "raman_active": false, "kinetic_energy": "O 65%, Mg 35%", "motion": "stretches Mg–O"}, {"frequency_cm-1": 439, "symmetry": "Au", "relative_intensity": null, "raman_active": false, "kinetic_energy": "O 66%, Mg 31%", "motion": "stretches Mg–O"}, {"frequency_cm-1": 455, "symmetry": "B3u (∥ a)", "relative_intensity": 21, "raman_active": false, "kinetic_energy": "Mg 60%, O 38%", "motion": "stretches Mg–O"}, {"frequency_cm-1": 492, "symmetry": "B3g", "relative_intensity": null, "raman_active": true, "kinetic_energy": "O 81%, Se 19%", "motion": "bends SeO₄ groups"}, {"frequency_cm-1": 500, "symmetry": "B1u (∥ c)", "relative_intensity": 19, "raman_active": false, "kinetic_energy": "O 50%, Mg 47%", "motion": "stretches Mg–O"}, {"frequency_cm-1": 520, "symmetry": "B2u (∥ b)", "relative_intensity": 45, "raman_active": false, "kinetic_energy": "O 62%, Mg 20%, Se 18%", "motion": "bends SeO₄ groups"}, {"frequency_cm-1": 530, "symmetry": "B1g", "relative_intensity": null, "raman_active": true, "kinetic_energy": "O 89%", "motion": "bends SeO₄ groups"}, {"frequency_cm-1": 559, "symmetry": "Au", "relative_intensity": null, "raman_active": false, "kinetic_energy": "O 67%, Mg 19%", "motion": "bends SeO₄ groups"}, {"frequency_cm-1": 808, "symmetry": "Ag", "relative_intensity": null, "raman_active": true, "kinetic_energy": "O 80%, Se 20%", "motion": "stretches Se–O antisymmetrically"}, {"frequency_cm-1": 815, "symmetry": "B3u (∥ a)", "relative_intensity": 100, "raman_active": false, "kinetic_energy": "O 79%, Se 21%", "motion": "stretches Se–O antisymmetrically"}, {"frequency_cm-1": 817, "symmetry": "B1u (∥ c)", "relative_intensity": 40, "raman_active": false, "kinetic_energy": "O 87%", "motion": "stretches Se–O"}, {"frequency_cm-1": 818, "symmetry": "B2g", "relative_intensity": null, "raman_active": true, "kinetic_energy": "O 88%", "motion": "stretches Se–O"}, {"frequency_cm-1": 833, "symmetry": "Ag", "relative_intensity": null, "raman_active": true, "kinetic_energy": "O 89%", "motion": "stretches Se–O"}, {"frequency_cm-1": 841, "symmetry": "B3u (∥ a)", "relative_intensity": 2, "raman_active": false, "kinetic_energy": "O 89%", "motion": "stretches Se–O"}, {"frequency_cm-1": 859, "symmetry": "B1u (∥ c)", "relative_intensity": 26, "raman_active": false, "kinetic_energy": "O 81%, Se 19%", "motion": "stretches Se–O antisymmetrically"}, {"frequency_cm-1": 885, "symmetry": "B2g", "relative_intensity": null, "raman_active": true, "kinetic_energy": "O 85%", "motion": "stretches Se–O"}, {"frequency_cm-1": 912, "symmetry": "Ag", "relative_intensity": null, "raman_active": true, "kinetic_energy": "O 93%", "motion": "stretches Se–O"}, {"frequency_cm-1": 924, "symmetry": "B1u (∥ c)", "relative_intensity": 45, "raman_active": false, "kinetic_energy": "O 91%", "motion": "stretches Se–O"}, {"frequency_cm-1": 934, "symmetry": "B3u (∥ a)", "relative_intensity": 17, "raman_active": false, "kinetic_energy": "O 89%", "motion": "stretches Se–O"}, {"frequency_cm-1": 934, "symmetry": "B2u (∥ b)", "relative_intensity": 79, "raman_active": false, "kinetic_energy": "O 82%, Se 17%", "motion": "stretches Se–O antisymmetrically"}, {"frequency_cm-1": 943, "symmetry": "Au", "relative_intensity": null, "raman_active": false, "kinetic_energy": "O 80%, Se 20%", "motion": "stretches Se–O antisymmetrically"}, {"frequency_cm-1": 946, "symmetry": "B2g", "relative_intensity": null, "raman_active": true, "kinetic_energy": "O 85%", "motion": "stretches Se–O"}, {"frequency_cm-1": 947, "symmetry": "B3g", "relative_intensity": null, "raman_active": true, "kinetic_energy": "O 82%, Se 18%", "motion": "stretches Se–O antisymmetrically"}, {"frequency_cm-1": 963, "symmetry": "B1g", "relative_intensity": null, "raman_active": true, "kinetic_energy": "O 79%, Se 21%", "motion": "stretches Se–O antisymmetrically"}]}, "structure": {"cell": {"a": 9.035, "b": 6.712, "c": 4.918}, "sites": [["Mg", "4a", 0, 0, 0], ["Se", "4c", 0.1808, 0.25, 0.4756], ["O", "4c", 0.1219, 0.25, 0.7941], ["O", "4c", 0.3644, 0.25, 0.4444], ["O", "8d", 0.1247, 0.0467, 0.3281]], "relaxed_in": "r²SCAN", "starting_structure": "a calculated one from the Materials Project"}, "ground_state": {"method": "r²SCAN", "program": "dft", "energy_above_hull_meV_per_atom": 0, "magnetic_order": "none"}, "notes_on_the_results": {"notes": ["The Born charges, as means over directions and each element's atoms, are 2.35 for Mg, 3.47 for Se and −1.45 for O. A line's dipole needn't follow from the mean Born charges, since their principal values run from −2.34 to −0.95 for O."]}, "run_times": {"this_property": ["r²SCAN DFPT Γ-point phonons, permittivity and Born charges with their ground state (24 atoms, 36 k-points, further k-points of its own for the field's response): 57 s on 16 vCPUs (AMD EPYC)."]}}